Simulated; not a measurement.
{"formula": "Pt2TiS6", "space_group": "C2/m", "property": "relaxed structure and formation energy", "method": {"name": "r²SCAN+rVV10", "program": "dft", "known_error": "On layered crystals in our tests, it missed measured formation enthalpies by 0.08 eV per atom and volumes by 1.9% on average. Its competing phases and elements may have used any of our builds. Put on one zero, their energies agreed within 0.13 meV per atom in nine of ten, but about one magnetic run in fifty ended in another state."}, "notes": ["A learned potential took the relaxation's first steps, and DFT finished it. No distortion of lower symmetry was looked for, except any that an order of spins or orbitals brings, so the crystal may be unstable against one.", "The values with spin–orbit coupling rest on a further run, with no atom moved. All the others leave it out.", "The hull is built from a list of measured and predicted phases of these elements, in the same method. Most of those were relaxed by a learned potential and then loosely by DFT, which in a few left the potential's cell as it was.", "In our tests the cohesive energies of 22 transition metals missed by 0.4 eV per atom on average, and a compound carries its elements' errors in proportion.", "A label such as S1 counts that element's sites, in the structure's order.", "Our list of phases has no other structure of this formula, so none was compared."], "caution": "Some of these results are doubtful; see the notes after them.", "structure": {"cell": {"a": 11.653, "b": 3.495, "c": 9.791, "beta": 116.66}, "sites": [["Pt", "4i", 0.3363, 0, 0.6705], ["Ti", "2a", 0, 0, 0], ["S", "4i", 0.0065, 0, 0.2525], ["S", "4i", 0.3187, 0, 0.4195], ["S", "4i", 0.3371, 0, 0.9175]], "relaxed_in": "r²SCAN+rVV10", "before_relaxation": {"source": "a calculated one from the Alexandria database", "space_group": "C2/m", "cell": {"a": 12.699, "b": 3.531, "c": 10.261, "beta": 120.32}, "sites": [["Pt", "4i", 0.3367, 0, 0.6716], ["Ti", "2a", 0, 0, 0], ["S", "4i", 0.014, 0, 0.2467], ["S", "4i", 0.311, 0, 0.4241], ["S", "4i", 0.345, 0, 0.9141]]}}, "values": {"formation_energy_eV_per_atom": -0.752, "energy_above_hull_meV_per_atom": 49, "cohesive_energy_eV_per_atom": 4.71, "band_gap_eV": 0.73, "gap_is_direct": true, "least_direct_gap_eV": 0.73, "density_g_per_cm3": 5.88, "volume_Å3_per_atom": 19.8, "magnetic_order": "none", "formation_energy_with_spin_orbit_eV_per_atom": -0.755, "band_gap_with_spin_orbit_eV": 0.7, "least_direct_gap_with_spin_orbit_eV": 0.7, "dimensions_of_bonding": 2, "is_polar": false, "nearest_neighbours_Å": {"Pt–S": 2.37, "Ti–S": 2.44}, "neighbours": {"Pt": "6 S at 2.37 to 2.41 Å [PtS₆ octahedron, angles 85 to 94°]", "Ti": "6 S at 2.44 Å [TiS₆ octahedron]", "S1": "2 Pt at 2.40 Å and 1 Ti at 2.44 Å", "S2": "3 Pt (1 at 2.37 and 2 at 2.38 Å)", "S3": "1 Pt at 2.41 Å and 2 Ti at 2.44 Å"}, "shortest_distances_of_other_pairs_Å": {"Pt–Ti": 3.4, "Pt–Pt": 3.49, "Ti–Ti": 3.49}, "lowest_mixture_of_other_formulas": [{"formula": "PtS2", "space_group": "P-3m1", "share_of_atoms": 0.667, "formation_energy_eV_per_atom": -0.444, "structure_is_from": "the Materials Project"}, {"formula": "TiS2", "space_group": "P-3m1", "share_of_atoms": 0.333, "formation_energy_eV_per_atom": -1.515, "structure_is_from": "the Materials Project"}], "energy_above_that_mixture_meV_per_atom": 49}, "notes_on_the_results": {"notes": ["Through its 6 S, Pt shares edges with 4 Pt and 2 Ti. Through its 6 S, Ti shares edges with 4 Pt and 2 Ti.", "The strongest bonds, judged by their lengths, form layers, and the shortest contact between those is S–S at 3.57 Å.", "The formation energy is relative to fcc Pt, ω-Ti (lower in r²SCAN+rVV10 than its usual form) and orthorhombic S₈.", "No lower state came from starting with parallel or opposed spins.", "The band gap is direct, at the zone-boundary point k = (1, 0, 0). Here k is in the reciprocal axes of the conventional cell.", "At its size, the gap in r²SCAN+rVV10 is typically 20 to 40% too narrow, by our tests, and can be under half the real one."]}, "run_times": {"relaxation_and_ground_state": ["The learned potential PET-MAD, first guess at the structure, which DFT may not use (9 atoms): 12 s on 4 vCPUs (Intel Xeon).", "r²SCAN+rVV10 single point, 4 runs (9 atoms): from 7 s (100 k-points, light settings) to 13 s (54 k-points, spin-polarised) on 4 vCPUs (AMD EPYC), summing to 34 s.", "r²SCAN+rVV10 single point, 2 runs: 11 s (9 atoms, 288 k-points) and 12 s (18 atoms, 50 k-points, spin-polarised, light settings) on 16 vCPUs (AMD EPYC).", "r²SCAN+rVV10 relaxation, 2 runs (9 atoms): 7 s (225 k-points, 2 steps) and 12 s (108 k-points, 7 steps) on 16 vCPUs (AMD EPYC).", "r²SCAN+rVV10 single point with band energies (9 atoms, 135 k-points, bands at 220 k-points): 12 s on 16 vCPUs (AMD EPYC).", "r²SCAN+rVV10 single point with band energies (9 atoms, 135 k-points, bands at 34 k-points): 12 s on 4 vCPUs (AMD EPYC).", "r²SCAN+rVV10+SOC single point with band energies (9 atoms, 80 k-points, bands at 12 k-points): 10 s on 16 vCPUs (AMD EPYC).", "Together these used 21 vCPU-minutes."]}}